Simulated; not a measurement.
{"formula": "Sr2IrPd3Sb4", "space_group": "P-4m2", "property": "Mössbauer parameters", "of": {"nucleus": "121Sb"}, "method": {"name": "r²SCAN", "program": "dft", "known_error": "In our tests its isomer shifts missed 16 measured ones by 0.5 mm/s on average, and its quadrupole couplings missed 83 measured ones of various elements, three of them Sb's, by 10% in the median."}, "notes": ["The parameters are for atoms at rest. Velocities are for the γ ray of 37.13 keV. The coupling is eQVzz, for the ground level's tabulated quadrupole moment Q of −543 mb (Stone, IAEA, INDC(NDS)-0833, 2021). A site's number counts its element's sites in the structure's order.", "The isomer shift is against InSb, from the density at the nucleus by a straight line that is fitted to the measured shifts of 16 sites. In our tests that line put InSb itself at +0.47 mm/s, and not at zero. How well it ranks similar crystals hasn't been tested.", "Spin–orbit coupling is left out, which can move the gradients at and beside Ir and Sb. In our tests it moved some heavy elements' by next to nothing, and Bi's in Bi₂Se₃ by over half."], "structure": {"cell": {"a": 4.654, "c": 10.717}, "sites": [["Sr", "2g", 0, 0.5, 0.2434], ["Ir", "1a", 0, 0, 0], ["Pd", "1b", 0.5, 0.5, 0], ["Pd", "2g", 0, 0.5, 0.6316], ["Sb", "1c", 0.5, 0.5, 0.5], ["Sb", "1d", 0, 0, 0.5], ["Sb", "2g", 0, 0.5, 0.8784]], "relaxed_in": "r²SCAN", "starting_structure": "a calculated one from the Alexandria database"}, "values": {"sites": {"Sb1": {"isomer_shift_mm_per_s": -0.73, "quadrupole_coupling_mm_per_s": 9.23, "Vzz_1e21_V_per_m2": -21.1, "asymmetry": 0, "Vzz_axis": "along c"}, "Sb2": {"isomer_shift_mm_per_s": -0.85, "quadrupole_coupling_mm_per_s": 9.58, "Vzz_1e21_V_per_m2": -21.8, "asymmetry": 0, "Vzz_axis": "along c"}, "Sb3": {"isomer_shift_mm_per_s": 1.78, "quadrupole_coupling_mm_per_s": -1.13, "Vzz_1e21_V_per_m2": 2.59, "asymmetry": 0.3, "Vzz_axis": "at right angles to c"}}, "mean_isomer_shift_mm_per_s": 0.5}, "ground_state": {"method": "r²SCAN", "program": "dft", "energy_above_hull_meV_per_atom": 46, "magnetic_order": "none"}, "notes_on_the_results": {"notes": ["By Löwdin's projections, Sb1's valence shell holds 1.62 s and 3.40 p electrons, of which the p orbital along the axis of Vzz holds 1.30 electrons, and the two across it 1.05 each on average; Sb2's valence shell holds 1.63 s and 3.40 p electrons, of which the p orbital along the axis of Vzz holds 1.30 electrons, and the two across it 1.05 each on average; Sb3's valence shell holds 1.50 s and 3.48 p electrons, of which the p orbital along the axis of Vzz holds 1.17 electrons, and the two across it 1.15 each on average. These counts move charge from anions to cations, so they compare only between sites with like neighbours, and to about 0.03 electron. In our tests such counts followed large changes of a gradient, but not always those of about 10%. In a few test crystals an s electron was worth about −19 mm/s of shift, and a p electron +1."]}, "run_times": {"this_property": ["r²SCAN single point with electric field gradients (10 atoms, 1,690 k-points): 28 s on 16 vCPUs (AMD EPYC).", "r²SCAN single point with electric field gradients (10 atoms, 784 k-points): 60 s on 4 vCPUs (AMD EPYC).", "r²SCAN single point (10 atoms, 384 k-points): 46 s on 4 vCPUs (AMD EPYC).", "Together these used 15 vCPU-minutes."]}}